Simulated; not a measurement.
{"formula": "TlS2Cl4", "space_group": "P1", "property": "Bader charges", "method": {"name": "r²SCAN+rVV10, with Bader's analysis of the density", "program": "our DFT code", "known_error": "In our tests on over 100 crystals, our DFT code's and VASP's mean charges of an element differed by 0.01 e in the median, and by about 0.3 e at most, in perchlorates, where our DFT code's match a calculation with all the electrons."}, "notes": ["Sites are numbered by element in the order of the structure's list, and are given only where an element's atoms differ by 0.05 e or more.", "A Bader charge is not an oxidation state: in a salt it's usually smaller, and in an alloy it also counts how the atoms share the space.", "Our own script averages the atoms' charges, and gives any maximum of the density on a bond between two like atoms of a non-metal or metalloid to those atoms.", "The values leave out spin–orbit coupling.", "The remaining notes are on the crystal's structure and ground state.", "Without spin–orbit coupling, the gap in r²SCAN+rVV10 of a halide of Tl or Pb is typically about 10% too narrow."], "caution": "The crystal's structure or ground state is in some doubt; see the notes after the results.", "values": {"mean_charges_e": {"Tl": 1.04, "S": 0.26, "Cl": -0.39}, "charges_of_unlike_sites_e": {"Tl1": 0.78, "Tl2": 1.31, "S1": 0.2, "S2": 0.28, "S3": 0.3, "S4": 0.26, "Cl1": -0.27, "Cl2": -0.52, "Cl3": -0.52, "Cl4": -0.51, "Cl5": -0.24, "Cl6": -0.3, "Cl7": -0.27, "Cl8": -0.51}, "mean_basin_volumes_Å3": {"Tl": 26.5, "S": 24.5, "Cl": 31.3}}, "structure": {"cell": {"a": 7.186, "b": 8.207, "c": 7.437, "alpha": 102.03, "beta": 99.55, "gamma": 102.81}, "sites": [["Tl", "1a", 0, 0, 0], ["Tl", "1a", -0.0151, 0.5102, 0.0385], ["S", "1a", 0.0946, 0.2165, 0.6378], ["S", "1a", 0.3052, 0.118, 0.579], ["S", "1a", 0.412, 0.7279, 0.635], ["S", "1a", 0.4914, 0.6862, 0.8768], ["Cl", "1a", -0.0839, 0.2176, 0.3843], ["Cl", "1a", -0.0389, 0.6194, 0.7524], ["Cl", "1a", -0.0484, 0.7503, 0.2782], ["Cl", "1a", 0.2751, 0.4078, 0.1195], ["Cl", "1a", 0.525, 0.3116, 0.5457], ["Cl", "1a", 0.4413, 0.8771, 0.0905], ["Cl", "1a", 0.6484, 0.8919, 0.5739], ["Cl", "1a", 0.7111, 0.2535, 0.989]], "relaxed_in": "r²SCAN+rVV10", "starting_structure": "a calculated one from the Alexandria database"}, "ground_state": {"method": "r²SCAN+rVV10", "program": "our DFT code", "energy_above_hull_meV_per_atom": 52, "magnetic_order": "none"}, "notes_on_the_results": {"notes": ["The remaining notes are on the crystal's structure and ground state.", "The crystal's relaxation moved far from the starting structure."]}, "run_times": {"this_property": ["Our DFT code, r²SCAN+rVV10 single point with Bader charges (14 atoms, 120 k-points): 25 s on 16 vCPUs (Intel Xeon)."]}}